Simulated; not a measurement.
{"formula": "Na2MgSi5O12", "space_group": "P2/c", "property": "relaxed structure and formation energy", "method": {"name": "r²SCAN", "program": "dft", "known_error": "On oxides and halides in our tests, it missed measured formation enthalpies by 0.07 eV per atom and volumes by 1% on average. Its competing phases and elements may have used any of our builds. Put on one zero, their energies agreed within 0.13 meV per atom in nine of ten, but about one magnetic run in fifty ended in another state."}, "notes": ["A learned potential took the relaxation's first steps, and DFT finished it. No distortion of lower symmetry was looked for, except any that an order of spins or orbitals brings, so the crystal may be unstable against one.", "The hull is built from a list of measured and predicted phases of these elements, in the same method. Most of those were relaxed by a learned potential and then loosely by DFT, which in a few left the potential's cell as it was.", "A label such as Na1 counts that element's sites, in the structure's order.", "The formation energy is relative to bcc Na, hcp Mg, diamond Si and O₂ molecules.", "The gap in r²SCAN is typically 20 to 30% too narrow, by our tests."], "caution": "Some of these results are doubtful; see the notes after them.", "values": {"formation_energy_eV_per_atom": -2.888, "energy_above_hull_meV_per_atom": 13, "cohesive_energy_eV_per_atom": 5.95, "band_gap_eV": 5.92, "density_g_per_cm3": 3.29, "volume_Å3_per_atom": 10.16, "magnetic_order": "none", "dimensions_of_bonding": 3, "is_polar": false, "nearest_neighbours_Å": {"Si–O": 1.57, "Mg–O": 1.99, "Na–O": 2.33}, "neighbours": {"Na1": "8 O (2 at 2.33, 4 at 2.34 and 2 at 2.67 Å)", "Na2": "8 O (6 at 2.39 to 2.44 and 2 at 2.93 Å) [2 more O at 3.23 Å]", "Mg": "6 O (2 at 1.99, 2 at 2.09 and 2 at 2.21 Å) [MgO₆ octahedron, uneven bonds, angles 70 to 99°]", "Si1": "6 O (2 at 1.77 and 4 at 1.82 Å) [SiO₆ octahedron, angles 85 to 95°]", "Si2 and Si3": "4 O at 1.57 to 1.66 Å [SiO₄ tetrahedron, angles 104 to 118°]", "O1": "2 Si at 1.63 and 1.64 Å (147° apart) and 2 Na at 2.34 and 2.93 Å", "O2": "1 Si at 1.57 Å, 1 Mg at 1.99 Å and 1 Na at 2.43 Å", "O3 and O4": "2 Si at 1.64 to 1.82 Å (128 to 131° apart), 1 Mg at 2.09 to 2.21 Å and 1 Na at 2.34 to 2.39 Å", "O5": "2 Si at 1.61 and 1.77 Å (146° apart) and 1 Na at 2.33 Å", "O6": "2 Si at 1.63 and 1.66 Å (133° apart) and 2 Na at 2.44 and 2.67 Å"}, "shortest_distances_of_other_pairs_Å": {"Na–Si": 2.96, "Si–Si": 3.02, "Mg–Si": 3.09, "Na–Mg": 3.14}, "lowest_mixture_of_other_formulas": [{"formula": "Na2Mg2Si6O15", "space_group": "Cmce", "share_of_atoms": 0.625, "formation_energy_eV_per_atom": -2.935}, {"formula": "Na2Si2O5", "space_group": "P2_1/c", "share_of_atoms": 0.225, "formation_energy_eV_per_atom": -2.728, "structure_is_from": "the Materials Project"}, {"formula": "SiO2", "space_group": "P3_221", "share_of_atoms": 0.15, "formation_energy_eV_per_atom": -3.021, "structure_is_from": "the Materials Project"}], "energy_above_that_mixture_meV_per_atom": 13}, "measured": ["Measured at an unlisted temperature: a = 5.274 Å, b = 8.647 Å, c = 9.252 Å and β = 104.67° (Angel et al., Nature, 1988; COD 9011579). The relaxed volume is 0.4% smaller. In the measured cell, the relaxed fractional coordinates put every atom within 0.01 Å of its measured place.", "Measured: volume 10.20 Å³/atom (diffraction)."], "structure": {"cell": {"a": 5.272, "b": 8.629, "c": 9.236, "beta": 104.62}, "sites": [["Na", "2e", 0, 0.052, 0.25], ["Na", "2f", 0.5, 0.4571, 0.25], ["Mg", "2e", 0, 0.6553, 0.25], ["Si", "2f", 0.5, 0.8469, 0.25], ["Si", "4g", 0.1989, 0.3351, 0.4628], ["Si", "4g", 0.3182, 0.1515, 0.0448], ["O", "4g", 0.0854, 0.2472, 0.0924], ["O", "4g", 0.1929, 0.4942, 0.9018], ["O", "4g", 0.2606, 0.1558, 0.8621], ["O", "4g", 0.3004, 0.307, 0.6439], ["O", "4g", 0.3168, 0.0151, 0.6243], ["O", "4g", 0.3994, 0.2336, 0.3872]], "relaxed_in": "r²SCAN", "before_relaxation": {"source": "a measured one from the Crystallography Open Database", "space_group": "P2/c", "cell": {"a": 5.274, "b": 8.647, "c": 9.252, "beta": 104.67}, "sites": [["Na", "2e", 0, 0.0513, 0.25], ["Na", "2f", 0.5, 0.4567, 0.25], ["Mg", "2e", 0, 0.6549, 0.25], ["Si", "2f", 0.5, 0.8469, 0.25], ["Si", "4g", 0.1983, 0.3348, 0.4628], ["Si", "4g", 0.3177, 0.1514, 0.0447], ["O", "4g", 0.086, 0.2473, 0.093], ["O", "4g", 0.1929, 0.495, 0.9018], ["O", "4g", 0.2603, 0.1557, 0.862], ["O", "4g", 0.2995, 0.3066, 0.6433], ["O", "4g", 0.3157, 0.0146, 0.6234], ["O", "4g", 0.3991, 0.2335, 0.3872]]}}, "notes_on_the_results": {"notes": ["Through its 8 O, Na1 shares edges with 2 Na, 1 Mg and 6 Si, and corners with 4 Si. Through its 8 O, Na2 shares edges with 2 Na, 2 Mg and 5 Si, and corners with 4 Si. Through its 6 O, Mg shares edges with 3 Na and 2 Si, and corners with 6 Si. Through its 6 O, Si1 shares edges with 3 Na and 2 Mg, and corners with 6 Si (Si–O–Si 128 to 146°). Through its 4 O, Si2 shares edges with 2 Na, and corners with 2 Na, 2 Mg and 3 Si (Si–O–Si 131 to 147°). Through its 4 O, Si3 shares edges with 2 Na, and corners with 2 Na, 1 Mg and 4 Si (Si–O–Si 128 to 147°).", "Learned potentials relaxed some other structures of this formula and put them higher, and DFT didn't calculate them. The nearest is in space group I4_1/acd, and is estimated to lie about 60 meV per atom higher.", "The relaxed crystal is itself among the listed phases, one from the Materials Project, and the Materials Project or the COD lists a sample in its space group.", "No moments survive from a start with parallel spins.", "Whether the band gap is direct is left open, since the calculated cell is nearly 2 copies of a smaller one, whose bands it folds together."]}, "run_times": {"relaxation_and_ground_state": ["The learned potential PET-MAD, first guess at the structure, which DFT may not use (40 atoms): 12 s on 4 vCPUs (AMD EPYC).", "r²SCAN single point, 2 runs (40 atoms): 11 s (24 k-points, spin-polarised) and 16 s (112 k-points) on 16 vCPUs (AMD EPYC).", "r²SCAN relaxation (40 atoms, 24 k-points, 5 steps): 13 s on 16 vCPUs (AMD EPYC).", "r²SCAN single point with band energies, 2 runs (40 atoms, 24 k-points): 7 s (bands at 10 k-points) and 24 s (bands at 68 k-points) on 16 vCPUs (AMD EPYC).", "Together these used 20 vCPU-minutes."]}}